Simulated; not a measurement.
{"formula": "Ti5ZnIn4", "space_group": "P4/mmm", "property": "optical response and colour of a metal", "method": {"name": "r²SCAN", "program": "dft", "known_error": "In our tests on 21 metals, its reflectance near 633 nm missed the measured one by 4 percentage points in the median, but by 19 to 28 in copper, TiN and AuAl₂, and in an earlier test by 38 in VN."}, "notes": ["The spectrum is that of independent particles, without local fields or spin–orbit coupling. The free electrons' damping isn't calculated, but taken as 0.1 eV. The transitions between bands are smeared by 0.1 eV, and their lifetimes, which would smooth peaks and dips, are left out.", "A reflectance is a flat surface's at normal incidence, and the colour is that of its mirror reflection in daylight. They and ε are means over polarisations. The film is free-standing and has that mean ε, and the sunlight is AM1.5G. The sphere is far smaller than the wavelength, and a value for a range is a mean over photon energy.", "These are the figures of the magnetic order that is given, and can change much with that order. The plasma energy and colour can be far off if the moments are false.", "The lowest plasmon is taken as the first energy at which ε₁ rises through zero with an ε₂ under 2, or under 5 if that zero is sharp. The strongest peak of energy loss can lie far higher. Over 8 eV ε₁ often grazes zero, so the plasmon can be many eV wide, and another zero could have counted. Its energy hasn't been tested against measurement.", "The remaining notes are on the crystal's structure and ground state.", "r²SCAN can give a metal moments that are too large, or that the real one lacks, and can choose the wrong order."], "caution": "The crystal's structure or ground state is in some doubt; see the notes after the results.", "structure": {"cell": {"a": 2.958, "c": 20.969}, "sites": [["Ti", "1a", 0, 0, 0], ["Ti", "2g", 0, 0, 0.2049], ["Ti", "2g", 0, 0, 0.4131], ["Zn", "1d", 0.5, 0.5, 0.5], ["In", "2h", 0.5, 0.5, 0.1025], ["In", "2h", 0.5, 0.5, 0.308]], "relaxed_in": "r²SCAN", "starting_structure": "a calculated one from the Alexandria database"}, "values": {"unscreened_plasma_energy_of_free_electrons_eV": 3.5, "least_unscreened_plasma_energy_over_polarisations_eV": 1.63, "polarisation_of_plasmon_and_onset": "across c", "lowest_plasmon_eV": 13.99, "interband_onset_eV": null, "reflectance_percent": {"450 nm": 46, "550 nm": 49, "633 nm": 50, "650 nm": 50}, "permittivity_at_633_nm": {"ε1": 2.5, "ε2": 18}, "interband_ε2": {"0.5 eV": 42, "0.75 eV": 31, "1 eV": 29, "1.25 eV": 25, "1.5 eV": 21, "2 eV": 18, "3 eV": 11, "5 eV": 17}, "colour_CIELAB": {"L*": 76, "a*": -2, "b*": 4, "C*": 4}, "sunlight_absorbed_by_an_opaque_piece_percent": 47, "daylight_through_a_10_nm_film_percent": 26, "width_of_hyperbolic_range_eV": 0.0, "absorption_of_a_small_sphere_in_water_um2_per_um3": {"400 to 700 nm": 17, "700 to 1350 nm": 5.9}, "mean_interband_ε2_from_800_to_2500_nm": 29}, "ground_state": {"method": "r²SCAN", "program": "dft", "energy_above_hull_meV_per_atom": 15, "magnetic_order": "ferrimagnetic", "kind_of_order_is_decided_in_this_method": false}, "notes_on_the_results": {"notes": ["The free electrons' plasma energy is 3.50 eV (4.1 across c and 1.6 along c). The plasmon is given for light polarised across c, where the crystal conducts best. That polarisation's ε₁ first rises through zero at 1.12 eV, but with an ε₂ of 25 that is too damped to count as a plasmon. The lowest zero that is sharp, or has little loss, is the plasmon at 13.99 eV.", "Up to 8 eV, the mean ε₂ of the transitions between bands has a local peak of 18 at 5.1 eV. For light polarised across c, the ε₂ of the transitions between bands is already over 1 at 0.3 eV, the lowest energy that is looked at, so no onset is given. A clear window, in which it stays under 1 just above the plasmon, is looked for only where the plasmon lies under 5 eV.", "At 633 nm, by axis, ε is 4.5 + 18i across c and −1.4 + 17i along c. Depending on the polarisation, it reflects 49% across c and 53% along c, a contrast of 4 points.", "The absorption of a small sphere of it in water has no strong, clear peak between 0.5 and 5 eV. The sphere's plasmon needs ε₁ near −3.5 and a small ε₂.", "From 1.65 eV to 2.50 eV, ε₁ is negative for one polarisation and positive for another, and that is the widest of several such stretches. But to count as hyperbolic it has to be larger in size than ε₂ in both, and no such range is 0.05 eV wide. Within that stretch it comes nearest at 1.84 eV, where ε is 4.4 + 18i across c and −1.6 + 19i along c.", "The remaining notes are on the crystal's structure and ground state.", "The magnetic order is undecided, since the lowest states are too close to rank with confidence."]}, "run_times": {"this_property": ["r²SCAN single point with independent-particle optics (10 atoms, 576 k-points, 288-point k-mesh for the optics, 144 bands, k·p interpolation between the k-points, spin-polarised): 89 s on 16 vCPUs (AMD EPYC)."]}}